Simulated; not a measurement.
{"material": "amorphous SiO₂/largely crystalline HfO₂ with an oxide layer of 50% Mg and 50% Nb", "family": "dipole layers between amorphous silica and largely crystalline hafnia", "design": {"dopant": "Nb", "codopant": "Mg", "share": 50}, "added_cations_1e14_per_cm2": {"Mg": 3.63, "Nb": 3.63}, "method": "Learned potentials made this structure. NEP89 quenched the two films, and PET-MAD relaxed them, and then, with every mass set to 25 u, melted the middle of the stack at 5000 K, held it at 3200 K for 4.5 ps, cooled it to 1400 K in 9 ps and then to 100 K, and relaxed it. r²SCAN at 500 eV (PAW, Γ point, dipole correction) then relaxed it for up to 12 steps, towards 0.12 eV/Å. Atoms tagged 0 stayed where the potentials put them, and those tagged 2 moved as one body. The undoped stacks' and crystalline oxides' values were calculated beforehand in the DFT code, with the same PAW files. A threshold shift is the vacuum step of a blank, which is the same stack with a layer of HfO₂, less this stack's.", "check_against_measurements": "This method missed its check: for six elements, differences between mean shifts were 0.32 V off, where 0.25 was allowed and predicting no change gives 0.44. That supports a large change's direction, and not its size. The other quantities are unchecked. No measured shift was compared for Nb.", "limits": "There is no silicon channel, gate metal or fixed charge, and the layer was put at the interface by hand. The potentials have no explicit long-range electrostatics. PET-MAD's energies favour large dipoles more than r²SCAN's do, so it probably exaggerates differences between layers. The slab's free faces can set its gap. The melt's height is fixed by an assumed volume for each oxide, which the added thickness mostly repeats.", "note": "This is one small glass. Its step scatters from glass to glass by 0.6 to 1.2 V, depending on the layer, so only the mean of many is a prediction. A state's shares are as the DFT code divides it among the atoms, and another division would give other shares.", "zero_of_the_shifts": "The blank only adds HfO₂ to HfO₂, which should shift nothing, yet its vacuum step lies 0.26 ± 0.05 V from that of the stack with no layer, for an unknown cause. So the zero of these shifts is unsure by about that much, and those from the blank were mostly more negative than the measured ones. This layer's mean shift is negative from the blank and positive from the stack with no layer, so the calculation doesn't show which way it moves a threshold.", "threshold_shift_of_all_cells_V": {"mean": -0.062, "standard_error": 0.082, "cells": 128, "mean_from_the_stack_with_no_layer": 0.203}, "r2SCAN": {"vacuum_step_hafnia_less_silica_eV": -2.842, "slab_gap_eV": 2.465, "highest_filled_state_shares": {"O": 0.95, "Si": 0.04, "Hf": 0.0, "Nb": 0.0, "Mg": 0.01}, "lowest_empty_state_shares": {"O": 0.34, "Si": 0.0, "Hf": 0.05, "Nb": 0.61, "Mg": 0.0}, "threshold_shift_V": 1.147, "largest_force_left_eV_per_angstrom": 0.068, "dopants": {"Mg": {"effective_coordination_number": 4.18, "oxygen_bond_angstrom": 2.034, "share_of_its_oxygens_on_Si": 0.35, "share_of_its_oxygens_on_Hf": 0.53}, "Nb": {"effective_coordination_number": 4.27, "oxygen_bond_angstrom": 1.912, "share_of_its_oxygens_on_Si": 0.24, "share_of_its_oxygens_on_Hf": 0.53}}, "Si_O_Si_bridges": 43, "oxygens_on_one_Si": 10, "O_O_bonds": 0}, "structure_from_the_learned_potentials": {"cell_angstrom": [10.5, 10.5, 29.0], "elements": "O O O O O Si Si O O O O O O O Si O O Si O O O Si Si Si Si O O Si O O O Si O Si O O O O O O O Si O O O Si O Si O O Si Si O O Si O Si O O Si Si O O O Si O Si O O Si O Si O O O O Hf Hf O Hf Hf O O O O O O O O Hf O O Hf Hf O Hf O Hf Hf O O O Hf O Hf Hf O Hf O Hf O O O O Hf O Hf Hf O Hf O Hf O Hf O O O O O O O O O O O O O O O Hf Hf Hf O O Nb Nb O O O O Mg O O O O Mg O Nb O Mg Nb Mg O O O O", "tags": "0001000011000001111000010111010011111001001001101011111011010011100111102112122122111112222121222111112112221121221212221112111222121122212121121111111111111111111111", "positions_angstrom": [[8.595, 2.858, 5.238], [7.49, 2.323, 7.548], [4.572, 2.184, 7.833], [3.083, 8.452, 13.544], [8.938, 7.068, 8.49], [7.246, 3.088, 6.139], [4.482, 1.883, 6.244], [7.182, 4.684, 6.422], [7.353, 2.849, 12.32], [5.072, 10.435, 9.405], [0.291, 10.341, 7.903], [3.583, 8.041, 5.786], [9.866, 8.601, 6.196], [5.073, 6.066, 6.35], [10.054, 2.414, 5.84], [6.322, 4.814, 10.767], [0.307, 4.482, 11.521], [4.563, 1.517, 9.321], [2.996, 1.021, 9.581], [5.875, 2.416, 5.559], [7.478, 7.368, 6.388], [3.532, 6.531, 6.39], [8.811, 2.454, 8.47], [2.53, 9.29, 12.304], [6.568, 6.095, 6.925], [8.661, 3.625, 9.483], [2.203, 2.672, 11.69], [3.746, 4.134, 13.676], [2.935, 6.519, 7.911], [2.793, 4.833, 10.279], [10.207, 0.818, 5.502], [3.209, 9.513, 6.374], [2.588, 4.909, 12.871], [10.174, 8.681, 11.509], [0.879, 9.19, 12.454], [0.94, 1.412, 13.732], [8.931, 1.11, 9.361], [2.65, 5.409, 5.577], [6.499, 6.269, 8.546], [5.305, 2.421, 10.455], [4.184, 0.282, 5.998], [2.167, 3.931, 6.118], [0.713, 5.755, 8.979], [8.343, 9.506, 8.015], [10.048, 2.59, 7.45], [7.009, 6.105, 10.072], [3.247, 2.583, 14.083], [9.527, 10.202, 8.912], [5.017, 3.829, 12.744], [0.786, 3.398, 5.414], [1.856, 4.269, 11.553], [2.314, 1.72, 12.972], [10.142, 9.628, 10.237], [2.984, 9.022, 10.72], [9.926, 6.41, 9.659], [2.064, 4.099, 7.752], [3.475, 9.934, 9.452], [3.018, 0.346, 12.546], [1.741, 9.798, 5.778], [5.969, 3.443, 11.52], [8.673, 8.107, 7.22], [3.147, 9.31, 7.976], [0.079, 7.27, 10.869], [6.204, 9.142, 12.968], [7.183, 8.094, 12.232], [3.262, 2.797, 5.713], [2.335, 5.307, 8.823], [6.636, 7.51, 10.816], [8.758, 1.321, 14.238], [7.396, 2.088, 13.883], [8.693, 8.701, 12.149], [0.245, 10.005, 6.312], [3.947, 2.742, 23.695], [9.891, 4.754, 17.948], [5.06, 9.682, 20.099], [1.506, 2.741, 23.756], [8.774, 1.056, 19.646], [2.655, 4.491, 23.33], [9.155, 7.99, 21.741], [0.836, 9.948, 18.23], [0.066, 6.24, 22.231], [9.196, 9.746, 23.692], [4.701, 2.729, 19.804], [4.595, 5.326, 17.89], [1.886, 1.371, 18.882], [1.587, 2.117, 16.337], [7.795, 9.758, 19.743], [9.195, 2.745, 23.694], [6.754, 2.743, 23.748], [2.654, 0.99, 23.329], [6.435, 0.993, 21.93], [7.627, 2.725, 20.016], [7.901, 4.492, 23.323], [1.041, 6.189, 18.319], [1.505, 9.739, 23.754], [0.068, 2.742, 22.225], [9.158, 0.999, 21.738], [10.468, 1.166, 15.383], [3.592, 0.775, 19.658], [5.032, 7.956, 17.997], [9.968, 0.943, 17.948], [2.43, 7.133, 16.648], [2.654, 7.989, 23.331], [7.294, 4.173, 18.067], [4.27, 6.414, 16.261], [5.316, 6.243, 22.221], [6.43, 4.493, 21.932], [7.902, 7.992, 23.323], [7.556, 7.946, 18.095], [0.7, 2.858, 17.975], [3.907, 0.993, 21.744], [7.306, 6.763, 13.202], [6.754, 6.243, 23.747], [3.948, 9.745, 23.701], [8.998, 7.985, 19.6], [3.906, 7.997, 21.744], [3.853, 7.929, 19.671], [7.904, 0.993, 23.321], [1.183, 0.992, 21.94], [0.07, 9.74, 22.225], [7.832, 6.175, 19.858], [8.802, 4.392, 19.709], [9.65, 2.91, 16.298], [5.317, 2.742, 22.222], [5.113, 2.814, 16.786], [10.343, 6.218, 20.058], [10.229, 2.792, 19.948], [1.181, 4.493, 21.944], [1.507, 6.24, 23.762], [3.95, 6.243, 23.698], [0.007, 8.029, 18.173], [6.755, 9.743, 23.749], [6.398, 9.992, 16.232], [10.299, 9.802, 20.059], [9.152, 4.498, 21.739], [3.903, 4.497, 21.741], [9.196, 6.242, 23.703], [5.136, 6.315, 20.14], [1.183, 7.987, 21.942], [6.345, 9.68, 18.248], [5.316, 9.744, 22.226], [6.377, 6.268, 18.453], [4.79, 0.731, 18.117], [6.432, 7.994, 21.932], [7.455, 7.116, 15.049], [5.463, 9.865, 14.68], [8.438, 8.507, 15.294], [3.794, 10.352, 15.377], [6.081, 1.145, 14.058], [7.267, 1.129, 18.109], [2.299, 8.835, 15.311], [4.073, 4.951, 14.996], [8.977, 5.71, 15.337], [6.685, 5.872, 16.414], [8.592, 5.837, 10.496], [3.613, 4.747, 19.603], [2.606, 9.466, 19.155], [8.333, 4.293, 16.268], [7.363, 3.379, 14.945], [9.026, 3.957, 11.264], [5.973, 2.518, 18.313], [3.544, 1.797, 15.961], [5.487, 7.791, 15.207], [2.478, 6.532, 19.609], [0.87, 9.952, 16.161], [1.964, 4.32, 18.413]]}, "structure_after_r2SCAN": {"cell_angstrom": [10.5, 10.5, 29.0], "elements": "O O O O O Si Si O O O O O O O Si O O Si O O O Si Si Si Si O O Si O O O Si O Si O O O O O O O Si O O O Si O Si O O Si Si O O Si O Si O O Si Si O O O Si O Si O O Si O Si O O O O Hf Hf O Hf Hf O O O O O O O O Hf O O Hf Hf O Hf O Hf Hf O O O Hf O Hf Hf O Hf O Hf O O O O Hf O Hf Hf O Hf O Hf O Hf O O O O O O O O O O O O O O O Hf Hf Hf O O Nb Nb O O O O Mg O O O O Mg O Nb O Mg Nb Mg O O O O", "tags": "0001000011000001111000010111010011111001001001101011111011010011100111102112122122111112222121222111112112221121221212221112111222121122212121121111111111111111111111", "positions_angstrom": [[8.595, 2.858, 5.238], [7.49, 2.323, 7.548], [4.572, 2.184, 7.833], [3.25, 8.495, 13.494], [8.938, 7.068, 8.49], [7.246, 3.088, 6.139], [4.482, 1.883, 6.244], [7.182, 4.684, 6.422], [7.368, 2.881, 12.257], [5.122, 10.44, 9.374], [0.291, 10.341, 7.903], [3.583, 8.041, 5.786], [9.866, 8.601, 6.196], [5.073, 6.066, 6.35], [10.054, 2.414, 5.84], [6.326, 4.88, 10.765], [0.313, 4.44, 11.535], [4.594, 1.515, 9.305], [3.038, 1.006, 9.591], [5.875, 2.416, 5.559], [7.478, 7.368, 6.388], [3.532, 6.531, 6.39], [8.811, 2.454, 8.47], [2.632, 9.293, 12.248], [6.568, 6.095, 6.925], [8.644, 3.638, 9.468], [2.265, 2.68, 11.622], [3.758, 4.138, 13.614], [2.935, 6.519, 7.911], [2.804, 4.856, 10.278], [10.207, 0.818, 5.502], [3.209, 9.513, 6.374], [2.576, 4.909, 12.851], [10.252, 8.697, 11.488], [0.988, 9.156, 12.434], [0.962, 1.408, 13.618], [8.928, 1.11, 9.363], [2.65, 5.409, 5.577], [6.499, 6.269, 8.546], [5.328, 2.448, 10.418], [4.184, 0.282, 5.998], [2.167, 3.931, 6.118], [0.715, 5.744, 8.982], [8.343, 9.506, 8.015], [10.048, 2.59, 7.45], [7.052, 6.14, 10.05], [3.266, 2.591, 14.022], [9.527, 10.202, 8.912], [5.033, 3.848, 12.694], [0.786, 3.398, 5.414], [1.865, 4.265, 11.523], [2.358, 1.725, 12.898], [10.196, 9.658, 10.231], [3.076, 9.001, 10.689], [9.94, 6.422, 9.65], [2.064, 4.099, 7.752], [3.531, 9.933, 9.423], [3.09, 0.357, 12.5], [1.741, 9.798, 5.778], [5.987, 3.483, 11.463], [8.673, 8.107, 7.22], [3.147, 9.31, 7.976], [0.122, 7.279, 10.849], [6.26, 9.21, 12.861], [7.259, 8.162, 12.15], [3.262, 2.797, 5.713], [2.335, 5.307, 8.823], [6.724, 7.589, 10.733], [8.745, 1.355, 14.145], [7.384, 2.125, 13.798], [8.778, 8.742, 12.146], [0.245, 10.005, 6.312], [3.931, 2.858, 23.514], [9.892, 4.873, 17.765], [5.049, 9.8, 19.916], [1.49, 2.857, 23.575], [8.755, 1.166, 19.469], [2.639, 4.607, 23.149], [9.139, 8.106, 21.56], [0.834, 10.061, 18.079], [0.051, 6.356, 22.05], [9.18, 9.862, 23.511], [4.697, 2.831, 19.633], [4.621, 5.404, 17.744], [1.872, 1.479, 18.739], [1.604, 2.161, 16.21], [7.787, 9.867, 19.564], [9.179, 2.861, 23.513], [6.738, 2.859, 23.568], [2.638, 1.106, 23.148], [6.419, 1.109, 21.75], [7.634, 2.834, 19.874], [7.885, 4.608, 23.142], [1.05, 6.302, 18.122], [1.49, 9.855, 23.574], [0.052, 2.858, 22.045], [9.142, 1.115, 21.557], [10.463, 1.216, 15.256], [3.589, 0.886, 19.472], [5.026, 8.048, 17.828], [9.953, 1.049, 17.776], [2.427, 7.183, 16.516], [2.638, 8.105, 23.151], [7.324, 4.256, 17.908], [4.29, 6.489, 16.109], [5.301, 6.359, 22.04], [6.415, 4.609, 21.751], [7.886, 8.108, 23.143], [7.555, 8.053, 17.929], [0.706, 2.966, 17.794], [3.891, 1.109, 21.563], [7.334, 6.824, 13.114], [6.739, 6.359, 23.566], [3.932, 9.861, 23.52], [8.997, 8.092, 19.421], [3.89, 8.113, 21.564], [3.844, 8.041, 19.49], [7.888, 1.109, 23.14], [1.167, 1.108, 21.759], [0.054, 9.856, 22.044], [7.834, 6.276, 19.697], [8.812, 4.499, 19.533], [9.699, 3.016, 16.124], [5.301, 2.858, 22.042], [5.127, 2.92, 16.601], [10.342, 6.324, 19.886], [10.231, 2.906, 19.772], [1.165, 4.609, 21.763], [1.492, 6.356, 23.581], [3.934, 6.359, 23.517], [0.004, 8.136, 18.016], [6.74, 9.859, 23.568], [6.384, 10.061, 16.073], [10.288, 9.911, 19.893], [9.136, 4.615, 21.558], [3.888, 4.613, 21.561], [9.18, 6.358, 23.522], [5.13, 6.44, 19.973], [1.167, 8.103, 21.762], [6.328, 9.791, 18.062], [5.3, 9.86, 22.045], [6.388, 6.379, 18.297], [4.749, 0.844, 17.911], [6.417, 8.11, 21.752], [7.495, 7.226, 14.94], [5.418, 9.9, 14.526], [8.468, 8.625, 15.16], [3.769, 10.385, 15.294], [6.06, 1.201, 13.965], [7.24, 1.242, 17.954], [2.287, 8.901, 15.18], [4.091, 4.987, 14.915], [9.001, 5.811, 15.194], [6.711, 5.958, 16.285], [8.623, 5.847, 10.505], [3.596, 4.876, 19.421], [2.608, 9.574, 18.969], [8.366, 4.389, 16.118], [7.373, 3.433, 14.846], [9.031, 3.958, 11.24], [5.961, 2.652, 18.129], [3.563, 1.797, 15.887], [5.518, 7.86, 15.081], [2.47, 6.651, 19.429], [0.868, 10.007, 16.036], [1.963, 4.432, 18.236]]}, "run_times": ["melt and quench of 2 cells with the learned potential PET-MAD, 64 runs (166 atoms): 3,460 to 5,289 s each on 4 vCPUs (AMD EPYC).", "r²SCAN relaxation, 128 runs (166 atoms): 103 to 1,461 s each on 16 vCPUs (AMD EPYC, Intel Xeon).", "HSE06 single point, 4 runs (166 atoms): 423 to 511 s each on 16 vCPUs (AMD EPYC)."]}